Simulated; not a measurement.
{"formula": "YSn3", "space_group": "Pm-3m", "property": "Mössbauer parameters", "of": {"nucleus": "119Sn"}, "method": {"name": "r²SCAN", "program": "dft", "known_error": "In our tests its isomer shifts missed 27 measured ones by 0.12 mm/s on average, and its splittings were typically a quarter off, and too large for tin(II)."}, "notes": ["The parameters are for atoms at rest. Velocities are for the γ ray of 23.87 keV. The splitting has the sign of eQVzz, for the excited level's tabulated quadrupole moment Q of −132 mb (Stone, IAEA, INDC(NDS)-0833, 2021).", "The isomer shift is against CaSnO₃ or SnO₂, from the density at the nucleus by a straight line that is fitted to the measured shifts of 27 sites. How well it ranks similar crystals hasn't been tested.", "Spin–orbit coupling is left out, which can move the gradients at and beside Sn. In our tests it moved some heavy elements' by next to nothing, and Bi's in Bi₂Se₃ by over half.", "The remaining notes are on the crystal's structure and ground state.", "The measured crystal that matches it was made under high pressure, and may be only metastable at normal pressure.", "A real form can lie above another if it is made at high pressure or temperature. DFT can also misrank two forms, as r²SCAN puts rutile above anatase, and hcp Co above bcc.", "r²SCAN puts grey tin, the reference for Sn, about 0.1 eV per atom too far below white tin, the metal (against the real difference in Mehl et al., arXiv:2010.07168). So a metal's formation energy can be about 0.1 eV too high for each Sn atom, as our fit to measured intermetallics also finds, with a wide scatter. That changes its energy above the hull only where elemental Sn is a competing phase."], "caution": "The crystal's structure or ground state is in some doubt; see the notes after the results.", "structure": {"cell": {"a": 4.696}, "sites": [["Y", "1a", 0, 0, 0], ["Sn", "3c", 0, 0.5, 0.5]], "relaxed_in": "r²SCAN", "starting_structure": "a measured one from the Crystallography Open Database"}, "values": {"sites": {"Sn": {"isomer_shift_mm_per_s": 2.48, "quadrupole_splitting_mm_per_s": -1.31, "Vzz_1e21_V_per_m2": 15.8, "asymmetry": 0, "Vzz_axis": "along ⟨100⟩"}}}, "ground_state": {"method": "r²SCAN", "program": "dft", "energy_above_hull_meV_per_atom": 82, "magnetic_order": "none"}, "notes_on_the_results": {"notes": ["By Löwdin's projections, Sn's valence shell holds 1.53 s and 2.57 p electrons, of which the p orbital along the axis of Vzz holds 0.72 electrons, and the two across it 0.92 each on average. These counts move charge from anions to cations, so they compare only between sites with like neighbours, and to about 0.03 electron. In our tests such counts followed large changes of a gradient, but not always those of about 10%. In a few test crystals an s electron was worth about +3.6 mm/s of shift, and a p electron −0.4.", "The remaining notes are on the crystal's structure and ground state.", "Another structure of this formula, one built by analogy with a form of YGe₃, in space group Cmcm, lies 77 meV per atom below the crystal."]}, "run_times": {"this_property": ["r²SCAN single point with electric field gradients, 2 runs (4 atoms): 10 s (4,000 k-points) and 14 s (9,826 k-points) on 4 vCPUs (AMD EPYC).", "r²SCAN single point (4 atoms, 2,048 k-points): 9 s on 4 vCPUs (AMD EPYC).", "Together these used 2.2 vCPU-minutes."]}}